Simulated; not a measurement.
{"formula": "C11H16N4O", "space_group": "P-1", "property": "Bader charges", "method": {"name": "r²SCAN+rVV10, with Bader's analysis of the density", "program": "our DFT code", "known_error": "In our tests on over 100 crystals, our DFT code's and VASP's mean charges of an element differed by 0.01 e in the median, and by about 0.3 e at most, in perchlorates, where our DFT code's match a calculation with all the electrons."}, "notes": ["Sites are numbered by element in the order of the structure's list, and are given only where an element's atoms differ by 0.05 e or more.", "A Bader charge is not an oxidation state: in a salt it's usually smaller, and in an alloy it also counts how the atoms share the space.", "Our own script averages the atoms' charges, and gives any maximum of the density on a bond between two like atoms of a non-metal or metalloid to those atoms.", "The remaining notes are on the crystal's structure and ground state.", "In a crystal of molecules, the gap in r²SCAN+rVV10 was typically 35 to 45% narrower than by G₀W₀ in our tests."], "structure": {"cell": {"a": 6.759, "b": 7.21, "c": 11.884, "alpha": 86.56, "beta": 81.85, "gamma": 64.06}, "sites": [["C", "2i", 0.0078, 0.3662, 0.1964], ["C", "2i", 0.127, 0.1384, 0.9158], ["C", "2i", 0.1575, 0.7154, 0.4869], ["C", "2i", 0.1601, 0.1857, 0.2514], ["C", "2i", 0.1984, 0.5974, 0.8367], ["C", "2i", 0.2754, 0.404, 0.8858], ["C", "2i", 0.2798, 0.6928, 0.3677], ["C", "2i", 0.3458, 0.1799, 0.6229], ["C", "2i", 0.3685, 0.1437, 0.2826], ["C", "2i", 0.4441, 0.9481, 0.33], ["C", "2i", 0.4796, 0.2816, 0.939], ["H", "2i", -0.011, 0.8398, 0.4896], ["H", "2i", 0.009, 0.1126, 0.8731], ["H", "2i", 0.0864, 0.1349, 1.0078], ["H", "2i", 0.1436, 0.5709, 0.5088], ["H", "2i", 0.1674, 0.8352, 0.6262], ["H", "2i", 0.2004, 0.645, 0.3088], ["H", "2i", 0.2932, 0.0182, 0.8901], ["H", "2i", 0.2256, 0.1187, 0.6509], ["H", "2i", 0.2793, 0.6981, 0.8272], ["H", "2i", 0.2758, 0.3396, 0.6518], ["H", "2i", 0.3725, 0.1803, 0.53], ["H", "2i", 0.4506, 0.5758, 0.3676], ["H", "2i", 0.4392, 0.2773, 0.0314], ["H", "2i", 0.4512, 0.2431, 0.2749], ["H", "2i", 0.4045, 0.6493, 0.0797], ["H", "2i", 0.4372, 0.8772, 0.0924], ["O", "2i", 0.2768, 0.7574, 0.5631], ["N", "2i", 0.0556, 0.5264, 0.1695], ["N", "2i", 0.1086, 0.0271, 0.2784], ["N", "2i", 0.1187, 0.3363, 0.8797], ["N", "2i", 0.2841, 0.8845, 0.3257]], "relaxed_in": "r²SCAN+rVV10", "starting_structure": "a measured one from the Crystallography Open Database"}, "values": {"mean_charges_e": {"C": 0.27, "H": 0.09, "O": -1.17, "N": -0.81}, "charges_of_unlike_sites_e": {"C1": 0.51, "C2": 0.32, "C3": 0.53, "C4": 0.49, "C5": -0.04, "C6": 0.42, "C7": 0.33, "C8": 0.0, "C9": -0.04, "C10": 0.43, "C11": -0.01, "H1": 0.03, "H2": 0.09, "H3": 0.05, "H4": 0.01, "H5": 0.6, "H6": 0.1, "H7": 0.05, "H8": 0.04, "H9": 0.06, "H10": 0.05, "H11": 0.07, "H12": 0.08, "H13": 0.04, "H14": 0.08, "H15": 0.06, "H16": 0.04, "N1": -0.72, "N2": -0.77, "N3": -0.87, "N4": -0.87}, "mean_basin_volumes_Å3": {"C": 9.2, "H": 5.9, "O": 16.1, "N": 11.7}}, "ground_state": {"method": "r²SCAN+rVV10", "program": "our DFT code", "energy_above_hull_meV_per_atom": 183, "magnetic_order": "none"}, "notes_on_the_results": {"notes": ["The remaining notes are on the crystal's structure and ground state.", "Its volume ends 6% smaller than in the measured structure from which it began. The calculation leaves out thermal and zero-point expansion."]}, "run_times": {"this_property": ["Our DFT code, r²SCAN+rVV10 single point with Bader charges (64 atoms, 80 k-points): 41 s on 16 vCPUs (AMD EPYC)."]}}